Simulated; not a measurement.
{"formula": "KLiSO4", "space_group": "P31c", "property": "band gap under pressure", "method": {"name": "r²SCAN, from cells of slightly less and more volume with the shape and atoms relaxed, at 0 K", "program": "dft", "known_error": "In our tests of r²SCAN on nine mostly stiff crystals without moments, the gap's dE/d ln V was on average 1.0 eV from the measured one and its dE/dP 7 meV per GPa, though a soft crystal's error per GPa can be many times that."}, "notes": ["The remaining notes are on the crystal's structure and ground state.", "The gap in r²SCAN is typically 20 to 30% too narrow, by our tests."], "structure": {"cell": {"a": 5.11, "c": 8.706}, "sites": [["K", "2a", 0, 0, 0], ["Li", "2b", "1/3", "2/3", 0.1872], ["S", "2b", "1/3", "2/3", 0.7984], ["O", "2b", "1/3", "2/3", 0.9685], ["O", "6c", 0.0575, 0.3945, 0.7432]], "relaxed_in": "r²SCAN", "starting_structure": "a calculated one from the Materials Project"}, "values": {"gap_slope_with_pressure_meV_per_GPa": 85.9, "gap_slope_with_log_volume_eV": -3.39, "least_direct_gap_slope_with_log_volume_eV": -3.39, "hydrostatic_bulk_modulus_GPa": 39.5}, "ground_state": {"method": "r²SCAN", "program": "dft", "energy_above_hull_meV_per_atom": 0, "band_gap_eV": 6.11, "magnetic_order": "none"}, "notes_on_the_results": {"notes": ["With 2% less and more volume (steps of 0.02 in ln V), and the shape and atoms relaxed, the pressure changes by +0.83 and −0.75 GPa, which is a bulk modulus of 39.5 GPa. Each 1% of volume changes a by 0.38% and c by 0.25%.", "The r²SCAN gap changes by +67 meV when squeezed and by −69 meV when stretched, so dE/d ln V is −3.39 eV and dE/dP is 85.9 meV per GPa.", "The gap stays direct, so the least direct gap has nearly the same slope."]}, "run_times": {"this_property": ["r²SCAN relaxation in a fixed cell, 5 runs (14 atoms, 320 k-points): from 9 s (2 steps) to 16 s (4 steps) on 16 vCPUs (AMD EPYC), summing to 60 s.", "r²SCAN single point with band energies, 3 runs (14 atoms, 48 k-points, bands at 24 k-points): 10 to 12 s each on 4 vCPUs (AMD EPYC), summing to 33 s.", "Together these used 18 vCPU-minutes."]}}